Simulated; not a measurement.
{"formula": "MgAg6Al2", "space_group": "C2/c", "property": "Bader charges", "method": {"name": "r²SCAN, with Bader's analysis of the density", "program": "our DFT code", "known_error": "In our tests on over 100 crystals, our DFT code's and VASP's mean charges of an element differed by 0.01 e in the median, and by about 0.3 e at most, in perchlorates, where our DFT code's match a calculation with all the electrons."}, "notes": ["Sites are numbered by element in the order of the structure's list, and are given only where an element's atoms differ by 0.05 e or more.", "A Bader charge is not an oxidation state: in a salt it's usually smaller, and in an alloy it also counts how the atoms share the space.", "Our own script averages the atoms' charges, and gives any maximum of the density on a bond between two like atoms of a non-metal or metalloid to those atoms.", "Electrons between the atoms, as in an electride, count as an atom's unless the density has a maximum there."], "structure": {"cell": {"a": 13.112, "b": 9.538, "c": 4.903, "beta": 96.97}, "sites": [["Mg", "4e", 0, 0.1203, 0.25], ["Ag", "8f", 0.0552, 0.3764, 0.5227], ["Ag", "8f", 0.1156, 0.1309, 0.8067], ["Ag", "8f", 0.2284, 0.1226, 0.348], ["Al", "8f", 0.1644, 0.3719, 0.0921]], "relaxed_in": "r²SCAN", "starting_structure": "a calculated one from the Alexandria database"}, "values": {"mean_charges_e": {"Mg": 1.57, "Ag": -0.64, "Al": 1.13}, "charges_of_unlike_sites_e": {"Ag1": -0.58, "Ag2": -0.73, "Ag3": -0.6}, "mean_basin_volumes_Å3": {"Mg": 6.1, "Ag": 20.6, "Al": 11.2}}, "ground_state": {"method": "r²SCAN", "program": "our DFT code", "energy_above_hull_meV_per_atom": 48, "magnetic_order": "none"}, "notes_on_the_results": {"notes": ["The remaining notes are on the crystal's structure and ground state.", "Another structure of this formula, one from Alexandria in space group P4_2/mnm, lies 17 meV per atom below the crystal."]}, "run_times": {"this_property": ["Our DFT code, r²SCAN single point with Bader charges (18 atoms, 288 k-points): 39 s on 16 vCPUs (Intel Xeon)."]}}